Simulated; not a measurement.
{"formula": "La2O2(CO3)", "space_group": "Ama2", "property": "Bader charges", "method": {"name": "r²SCAN, with Bader's analysis of the density", "program": "our DFT code", "known_error": "In our tests on over 100 crystals, our DFT code's and VASP's mean charges of an element differed by 0.01 e in the median, and by about 0.3 e at most, in perchlorates, where our DFT code's match a calculation with all the electrons."}, "notes": ["Sites are numbered by element in the order of the structure's list, and are given only where an element's atoms differ by 0.05 e or more.", "A Bader charge is not an oxidation state: in a salt it's usually smaller, and in an alloy it also counts how the atoms share the space.", "Our own script averages the atoms' charges, and gives any maximum of the density on a bond between two like atoms of a non-metal or metalloid to those atoms.", "The remaining notes are on the crystal's structure and ground state.", "The gap in r²SCAN is typically 20 to 30% too narrow, by our tests."], "values": {"mean_charges_e": {"La": 2.18, "C": 2.36, "O": -1.34}, "charges_of_unlike_sites_e": {"O1": -1.3, "O2": -1.38, "O3": -1.33}, "mean_basin_volumes_Å3": {"La": 18.7, "C": 3.6, "O": 14.9}}, "structure": {"cell": {"a": 16.006, "b": 7.002, "c": 4.115}, "sites": [["La", "8c", 0.0953, 0.1672, 0], ["C", "4b", 0.25, 0.0358, 0.3905], ["O", "4b", 0.25, 0.1223, 0.1177], ["O", "8c", 0.0568, 0.3325, 0.5013], ["O", "8c", 0.179, 0.4941, 0.0213]], "relaxed_in": "r²SCAN", "starting_structure": "a calculated one from the Materials Project"}, "ground_state": {"method": "r²SCAN", "program": "our DFT code", "energy_above_hull_meV_per_atom": 23, "magnetic_order": "none"}, "notes_on_the_results": {"notes": ["The remaining notes are on the crystal's structure and ground state.", "The crystal lies 23 meV per atom above another structure of this formula, one from the Materials Project in space group C2/c."]}, "run_times": {"this_property": ["Our DFT code, r²SCAN single point with Bader charges (16 atoms, 200 k-points): 43 s on 4 vCPUs (AMD EPYC)."]}}